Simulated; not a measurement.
{"film": "amorphous In–Ga–Zn oxide (In:Ga:Zn = 2:1:2)", "defect": "none", "method": "Plane-wave PAW DFT in VASP 6.6.1, with the potentials In_d, Ga_d_GW, Zn, O and H, at 450 eV, in a periodic amorphous cell of about 72 metal atoms, made self-consistent at the one k-point (¼, ¼, ¼). Each run begins with a rough one in PBEsol, which in a charged cell gives a BRMIX warning, as it starts from neutral atoms. Every run is a single point at a structure that r²SCAN relaxed in our DFT code, in a cell that a learned potential had quenched. The O K edge is the absorption of X-rays by one O's 1s electron, in the dipole approximation, as the mean of three polarisations. The cell is made self-consistent, without spin, with a whole 1s electron or half of one taken from that O and from the cell, in the meta-GGA r²SCAN or LAK. With that density held, the empty levels are found at four special k-points. A line's energy is its level, plus the cost in total energy of the whole hole in the same functional, plus one constant for each method, which puts crystalline ZnO's highest peak at 537.6 eV, the median of seven published spectra, which span 1.1 eV. Lines are Gaussians, 1 eV wide at half height, and there are no vibrations or excitations of a second electron. Everything is for 528 to 548 eV. The edge is where the cross-section first reaches 0.25 Mb, the mean energy is weighted by it, and a peak is a maximum that stands out by 3% of the highest. An initial-state shift is the depth of r²SCAN's 1s level with no hole, less the mean in the perfect cell. The O were drawn at random. In, Ga and Zn count as bonded to O within 2.65, 2.35 and 2.5 Å, and to H within 2.45, 2.2 and 2.25, and H to O within 1.3.", "film's_making": "The film is modelled by 7 cubic, periodic and stoichiometric cells of 161 atoms, with no surface and no hydrogen of their own. A learned potential cooled each from a melt, at 10 K/ps from 1,900 to 700 K, at no pressure. 1 more of this film's cells was dropped for beginning to crystallise. r²SCAN relaxed the cells to zero pressure, though a cube keeps a shear stress of about 1 GPa, and aged them: it put a vacancy (neutral, and +2) or a proton at each O, or a hydride beside each metal atom, relaxed, undid that and relaxed again, and kept any form that was over 0.04 eV lower with no O–O or metal–metal bond. A wider search can still find lower ones. A sputtered or ALD film isn't made so, and its structure may differ.", "known_errors": "At three sites in r²SCAN with a whole hole, a 3×3×3 mesh in place of the four k-points changed the cross-section by 1% on average, and moved the edge and peaks by at most 0.1 eV, though a faint peak can come or go. No larger cell was tried, and no second code has repeated a spectrum.", "lab_check": "Six measured peaks of crystalline β-Ga₂O₃, In₂O₃ and Mg(OH)₂ were compared with our nearest ones. On the scale that we had fixed beforehand, from the highest peaks of ZnO and MgO, r²SCAN's with a whole hole were 1.0 eV off on average, or 30% of the peaks' spacing, which misses our bar of 15%. That matched different peaks of MgO, so after seeing the spectra we set the scale here on ZnO alone. On it the miss is 0.5 eV (15%) with a whole hole in either functional, which is no fresh test. Half a hole does as well on the oxides, but gives no separate first peak in the hydroxide. The heights weren't checked, and we found no measured spectrum of a film like these or of a defect.", "series": "O K edges: perfect cells of amorphous In–Ga–Zn oxide (In:Ga:Zn = 2:1:2)", "cell": {"name": "cell 3", "atoms": "In28 Ga14 Zn28 O91", "side_Å": 12.62, "film's_density_g/cm³": 6.03}, "atoms": [{"O": "atom 150", "neighbours_(and_how_many_O_each_metal_has)": "In at 2.08 Å (5 O), Ga at 2.11 Å (5 O), In at 2.18 Å (5 O), In at 2.25 Å (6 O)", "initial-state_shift_in_r²SCAN_eV": -0.01, "cross-section_in_Mb_at_every_0.5_eV_from_528_eV": {"r²SCAN, whole hole": "0.00 0.00 0.00 0.00 0.00 0.02 0.08 0.26 0.56 0.84 0.86 0.72 0.65 0.56 0.51 0.51 0.55 0.65 0.74 0.81 0.83 0.86 0.91 0.94 0.95 0.85 0.63 0.42 0.34 0.31 0.29 0.25 0.26 0.27 0.26 0.24 0.21 0.20 0.21 0.23 0.27"}, "peaks_in_eV_(and_Mb)": {"r²SCAN, whole hole": "532.7 (0.88), 539.8 (0.95)", "r²SCAN, half a hole": "532.7 (0.91), 540.0 (1.27)", "LAK, whole hole": "532.7 (0.85), 540.0 (0.89)"}, "edge_eV": {"r²SCAN, whole hole": 531.48, "r²SCAN, half a hole": 531.29, "LAK, whole hole": 531.39}, "mean_energy_eV": {"r²SCAN, whole hole": 538.18, "r²SCAN, half a hole": 538.38, "LAK, whole hole": 538.17}}, {"O": "atom 101", "neighbours_(and_how_many_O_each_metal_has)": "In at 2.05 Å (5 O), In at 2.08 Å (5 O), In at 2.15 Å (6 O)", "initial-state_shift_in_r²SCAN_eV": -0.15, "cross-section_in_Mb_at_every_0.5_eV_from_528_eV": {"r²SCAN, whole hole": "0.00 0.00 0.00 0.00 0.02 0.08 0.22 0.46 0.68 0.79 0.80 0.77 0.67 0.56 0.53 0.56 0.63 0.72 0.80 0.83 0.76 0.65 0.59 0.54 0.47 0.45 0.50 0.50 0.43 0.36 0.31 0.28 0.29 0.30 0.26 0.24 0.27 0.32 0.35 0.36 0.37"}, "peaks_in_eV_(and_Mb)": {"r²SCAN, whole hole": "532.7 (0.80), 537.4 (0.83), 541.2 (0.51)", "r²SCAN, half a hole": "533.1 (0.88), 537.3 (0.96), 541.1 (0.65)", "LAK, whole hole": "533.2 (0.77), 537.3 (0.80), 541.4 (0.49)"}, "edge_eV": {"r²SCAN, whole hole": 531.06, "r²SCAN, half a hole": 530.86, "LAK, whole hole": 531.03}, "mean_energy_eV": {"r²SCAN, whole hole": 538.09, "r²SCAN, half a hole": 538.16, "LAK, whole hole": 538.07}}, {"O": "atom 90", "neighbours_(and_how_many_O_each_metal_has)": "Ga at 1.84 Å (4 O), Ga at 1.90 Å (5 O), Zn at 1.96 Å (5 O)", "initial-state_shift_in_r²SCAN_eV": -0.35, "cross-section_in_Mb_at_every_0.5_eV_from_528_eV": {"r²SCAN, whole hole": "0.00 0.00 0.00 0.00 0.00 0.01 0.03 0.07 0.12 0.21 0.35 0.58 0.95 1.33 1.23 0.92 0.88 0.96 0.83 0.68 0.61 0.58 0.55 0.54 0.55 0.53 0.51 0.51 0.53 0.53 0.45 0.36 0.36 0.42 0.45 0.44 0.42 0.39 0.36 0.35 0.36"}, "peaks_in_eV_(and_Mb)": {"r²SCAN, whole hole": "534.6 (1.36), 536.4 (0.96), 545.1 (0.45)", "r²SCAN, half a hole": "534.8 (1.31), 540.0 (0.70), 545.4 (0.53)", "LAK, whole hole": "534.6 (1.35), 536.5 (0.91), 542.3 (0.52), 545.1 (0.45)"}, "edge_eV": {"r²SCAN, whole hole": 532.66, "r²SCAN, half a hole": 532.83, "LAK, whole hole": 532.63}, "mean_energy_eV": {"r²SCAN, whole hole": 538.9, "r²SCAN, half a hole": 539.25, "LAK, whole hole": 538.85}}, {"O": "atom 106", "neighbours_(and_how_many_O_each_metal_has)": "Ga at 1.85 Å (4 O), Ga at 1.92 Å (5 O), Zn at 1.99 Å (4 O)", "initial-state_shift_in_r²SCAN_eV": -0.09, "cross-section_in_Mb_at_every_0.5_eV_from_528_eV": {"r²SCAN, whole hole": "0.00 0.00 0.00 0.00 0.00 0.01 0.02 0.07 0.17 0.35 0.53 0.70 0.94 1.11 1.04 0.79 0.73 0.83 0.76 0.69 0.69 0.70 0.69 0.63 0.62 0.69 0.69 0.65 0.56 0.47 0.40 0.34 0.32 0.34 0.37 0.38 0.37 0.37 0.36 0.33 0.32"}, "peaks_in_eV_(and_Mb)": {"r²SCAN, whole hole": "534.6 (1.12), 536.5 (0.83), 540.7 (0.70), 545.3 (0.38)", "r²SCAN, half a hole": "534.6 (1.02), 536.4 (0.99), 541.1 (0.89), 544.9 (0.46)", "LAK, whole hole": "534.6 (1.07), 536.5 (0.80), 540.7 (0.68), 546.5 (0.37)"}, "edge_eV": {"r²SCAN, whole hole": 532.25, "r²SCAN, half a hole": 532.14, "LAK, whole hole": 532.2}, "mean_energy_eV": {"r²SCAN, whole hole": 538.82, "r²SCAN, half a hole": 539.14, "LAK, whole hole": 538.82}}, {"O": "atom 142", "neighbours_(and_how_many_O_each_metal_has)": "Ga at 1.85 Å (4 O), Zn at 1.91 Å (4 O), Zn at 2.05 Å (5 O), Zn at 2.08 Å (5 O)", "initial-state_shift_in_r²SCAN_eV": 0.17, "cross-section_in_Mb_at_every_0.5_eV_from_528_eV": {"r²SCAN, whole hole": "0.00 0.00 0.00 0.00 0.00 0.00 0.01 0.04 0.09 0.16 0.25 0.41 0.67 0.92 1.37 1.64 1.32 0.94 0.78 0.76 0.76 0.70 0.64 0.61 0.56 0.51 0.46 0.47 0.53 0.54 0.49 0.46 0.41 0.35 0.30 0.27 0.25 0.23 0.24 0.27 0.30"}, "peaks_in_eV_(and_Mb)": {"r²SCAN, whole hole": "535.4 (1.65), 542.3 (0.54)", "r²SCAN, half a hole": "535.5 (1.46), 542.1 (0.67)", "LAK, whole hole": "535.4 (1.60), 542.3 (0.51)"}, "edge_eV": {"r²SCAN, whole hole": 533.01, "r²SCAN, half a hole": 533.02, "LAK, whole hole": 532.96}, "mean_energy_eV": {"r²SCAN, whole hole": 538.63, "r²SCAN, half a hole": 539.02, "LAK, whole hole": 538.61}}, {"O": "atom 100", "neighbours_(and_how_many_O_each_metal_has)": "Ga at 1.90 Å (4 O), Zn at 1.97 Å (4 O), Zn at 2.00 Å (4 O), Zn at 2.13 Å (5 O)", "initial-state_shift_in_r²SCAN_eV": 0.52, "cross-section_in_Mb_at_every_0.5_eV_from_528_eV": {"r²SCAN, whole hole": "0.00 0.00 0.00 0.00 0.00 0.00 0.02 0.06 0.12 0.22 0.41 0.64 0.93 1.24 1.31 1.19 1.00 0.82 0.82 0.88 0.91 0.81 0.66 0.57 0.52 0.47 0.40 0.37 0.37 0.39 0.38 0.37 0.37 0.37 0.38 0.38 0.34 0.31 0.32 0.34 0.31"}, "peaks_in_eV_(and_Mb)": {"r²SCAN, whole hole": "534.8 (1.32), 537.9 (0.92)", "r²SCAN, half a hole": "535.4 (1.29), 537.9 (1.17)", "LAK, whole hole": "534.7 (1.31), 537.8 (0.88), 542.7 (0.38)"}, "edge_eV": {"r²SCAN, whole hole": 532.58, "r²SCAN, half a hole": 532.52, "LAK, whole hole": 532.54}, "mean_energy_eV": {"r²SCAN, whole hole": 538.55, "r²SCAN, half a hole": 538.87, "LAK, whole hole": 538.5}}, {"O": "atom 122", "neighbours_(and_how_many_O_each_metal_has)": "Zn at 1.94 Å (4 O), Ga at 1.96 Å (5 O), Zn at 2.03 Å (6 O), Zn at 2.07 Å (5 O)", "initial-state_shift_in_r²SCAN_eV": -0.15, "cross-section_in_Mb_at_every_0.5_eV_from_528_eV": {"r²SCAN, whole hole": "0.00 0.00 0.00 0.00 0.00 0.01 0.02 0.06 0.12 0.25 0.46 0.72 0.95 1.23 1.28 1.05 0.89 0.78 0.62 0.52 0.51 0.56 0.65 0.80 0.84 0.71 0.61 0.59 0.59 0.56 0.47 0.39 0.34 0.30 0.29 0.27 0.28 0.31 0.35 0.35 0.33"}, "peaks_in_eV_(and_Mb)": {"r²SCAN, whole hole": "534.8 (1.31), 539.8 (0.85)", "r²SCAN, half a hole": "534.9 (1.20), 539.7 (0.96)", "LAK, whole hole": "534.7 (1.26), 539.8 (0.81)"}, "edge_eV": {"r²SCAN, whole hole": 532.5, "r²SCAN, half a hole": 532.38, "LAK, whole hole": 532.45}, "mean_energy_eV": {"r²SCAN, whole hole": 538.71, "r²SCAN, half a hole": 539.0, "LAK, whole hole": 538.69}}, {"O": "atom 73", "neighbours_(and_how_many_O_each_metal_has)": "Ga at 1.85 Å (4 O), Zn at 1.99 Å (5 O), In at 2.19 Å (6 O)", "initial-state_shift_in_r²SCAN_eV": -0.52, "cross-section_in_Mb_at_every_0.5_eV_from_528_eV": {"r²SCAN, whole hole": "0.00 0.00 0.00 0.00 0.01 0.03 0.07 0.14 0.27 0.45 0.65 0.81 0.86 0.87 0.92 1.00 1.10 1.03 0.79 0.60 0.59 0.63 0.62 0.59 0.57 0.53 0.46 0.41 0.39 0.37 0.34 0.35 0.37 0.39 0.38 0.38 0.38 0.35 0.31 0.29 0.28"}, "peaks_in_eV_(and_Mb)": {"r²SCAN, whole hole": "536.1 (1.11), 538.6 (0.63), 544.6 (0.39)", "r²SCAN, half a hole": "536.0 (1.35), 545.4 (0.47)", "LAK, whole hole": "536.0 (1.07), 538.7 (0.60), 544.5 (0.38)"}, "edge_eV": {"r²SCAN, whole hole": 531.93, "r²SCAN, half a hole": 531.78, "LAK, whole hole": 531.91}, "mean_energy_eV": {"r²SCAN, whole hole": 538.43, "r²SCAN, half a hole": 538.7, "LAK, whole hole": 538.41}}], "mean_spectrum_of_those_atoms": {"cross-section_in_Mb_at_every_0.5_eV_from_528_eV": {"r²SCAN, whole hole": "0.00 0.00 0.00 0.00 0.00 0.02 0.06 0.14 0.27 0.41 0.54 0.67 0.83 0.98 1.02 0.96 0.89 0.84 0.77 0.72 0.71 0.69 0.67 0.65 0.63 0.59 0.53 0.49 0.47 0.44 0.39 0.35 0.34 0.34 0.34 0.32 0.31 0.31 0.31 0.32 0.32", "r²SCAN, half a hole": "0.00 0.00 0.00 0.00 0.02 0.05 0.10 0.18 0.30 0.42 0.51 0.60 0.72 0.90 1.01 1.02 1.03 0.99 0.92 0.90 0.89 0.86 0.83 0.82 0.81 0.77 0.70 0.65 0.61 0.55 0.49 0.45 0.44 0.42 0.40 0.38 0.37 0.36 0.36 0.35 0.36", "LAK, whole hole": "0.00 0.00 0.00 0.00 0.01 0.02 0.07 0.15 0.28 0.41 0.53 0.67 0.83 0.97 1.00 0.93 0.85 0.80 0.74 0.70 0.68 0.66 0.63 0.62 0.60 0.56 0.51 0.47 0.45 0.43 0.39 0.35 0.34 0.34 0.33 0.32 0.31 0.31 0.31 0.31 0.31"}, "peaks_in_eV_(and_Mb)": {"r²SCAN, whole hole": "534.9 (1.03)", "r²SCAN, half a hole": "535.9 (1.03)", "LAK, whole hole": "534.8 (1.01)"}, "edge_eV": {"r²SCAN, whole hole": 531.94, "r²SCAN, half a hole": 531.8, "LAK, whole hole": 531.9}, "mean_energy_eV": {"r²SCAN, whole hole": 538.55, "r²SCAN, half a hole": 538.82, "LAK, whole hole": 538.52}}, "run_times": ["r²SCAN ground state, with core levels and field gradients, in VASP (161 atoms): 564 s on 16 vCPUs (AMD EPYC).", "r²SCAN single point with a core hole, and its absorption at that density, in VASP, 8 runs (161 atoms): 1,451 to 3,389 s each on 16 vCPUs (AMD EPYC, Intel Xeon).", "r²SCAN single point with half a core hole, and its absorption at that density, in VASP, 8 runs (161 atoms): 1,663 to 2,319 s each on 16 vCPUs (AMD EPYC, Intel Xeon).", "LAK single point with a core hole, and its absorption at that density, in VASP, 8 runs (161 atoms): 2,000 to 2,722 s each on 16 vCPUs (AMD EPYC, Intel Xeon).", "LAK ground state, with core levels and field gradients, in VASP (161 atoms): 985 s on 16 vCPUs (AMD EPYC)."]}